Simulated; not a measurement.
{"formula": "BaAg2SnSeS3", "space_group": "P1", "property": "relaxed structure and formation energy", "method": {"name": "r²SCAN+rVV10", "program": "dft", "known_error": "On compounds with a large volume per atom in our tests, it missed measured formation enthalpies by 0.06 eV per atom and volumes by 1.7% on average. Its competing phases and elements may have used any of our builds. Put on one zero, their energies agreed within 0.13 meV per atom in nine of ten, but about one magnetic run in fifty ended in another state."}, "notes": ["A learned potential took the relaxation's first steps, and DFT finished it. No distortion of lower symmetry was looked for, except any that an order of spins or orbitals brings, so the crystal may be unstable against one.", "The values with spin–orbit coupling rest on a further run, with no atom moved. All the others leave it out.", "The hull is built from a list of measured and predicted phases of these elements, in the same method. Most of those were relaxed by a learned potential and then loosely by DFT, which in a few left the potential's cell as it was.", "In our tests the cohesive energies of 22 transition metals missed by 0.4 eV per atom on average, and a compound carries its elements' errors in proportion.", "A label such as Ag1 counts that element's sites, in the structure's order.", "Our list of phases has no other structure of this formula, so none was compared.", "r²SCAN+rVV10 puts Cu's and Ag's filled d levels too high, so such a compound's gap is typically 0.6 to 1.1 eV too narrow, and can close."], "caution": "Some of these results are doubtful; see the notes after them.", "structure": {"cell": {"a": 6.4, "b": 6.44, "c": 6.487, "alpha": 115.2, "beta": 111.86, "gamma": 101.19}, "sites": [["Ag", "1a", 0, 0, 0], ["Ag", "1a", 0.3861, 0.356, 1.0005], ["Ba", "1a", 0.7019, 0.1931, 0.512], ["Sn", "1a", 0.1956, 0.6853, 0.4907], ["Se", "1a", 0.2312, 0.7214, 0.9069], ["S", "1a", 0.1741, 0.0612, 0.5101], ["S", "1a", 0.5612, 0.6531, 0.4849], ["S", "1a", 0.8306, 0.3162, 0.105]], "relaxed_in": "r²SCAN+rVV10", "before_relaxation": {"source": "a calculated one from the Open Quantum Materials Database", "space_group": "P1", "cell": {"a": 6.531, "b": 6.571, "c": 6.618, "alpha": 116.43, "beta": 111.29, "gamma": 100.51}, "sites": [["Ag", "1a", 0, 0, 0], ["Ag", "1a", 0.382, 0.3542, 0.9973], ["Ba", "1a", 0.6955, 0.1826, 0.5053], ["Sn", "1a", 0.1908, 0.6778, 0.4869], ["Se", "1a", 0.2165, 0.712, 0.8975], ["S", "1a", 0.1769, 0.0567, 0.5154], ["S", "1a", 0.5512, 0.6437, 0.475], ["S", "1a", 0.83, 0.3108, 0.1043]]}}, "values": {"formation_energy_eV_per_atom": -0.911, "energy_above_hull_meV_per_atom": 4, "cohesive_energy_eV_per_atom": 3.91, "band_gap_eV": 0.64, "gap_is_direct": false, "least_direct_gap_eV": 1.07, "density_g_per_cm3": 5.27, "volume_Å3_per_atom": 25.48, "magnetic_order": "none", "formation_energy_with_spin_orbit_eV_per_atom": -0.909, "band_gap_with_spin_orbit_eV": 0.63, "least_direct_gap_with_spin_orbit_eV": 1.07, "dimensions_of_bonding": 3, "is_polar": true, "nearest_neighbours_Å": {"Sn–S": 2.4, "Ag–S": 2.45, "Sn–Se": 2.53, "Ba–S": 3.3}, "neighbours": {"Ag1": "3 S (1 at 2.45, 1 at 2.87 and 1 at 2.88 Å), 1 Se at 2.56 Å and 1 Ag at 3.03 Å [AgS₃Se, with angles of 88 to 172°]", "Ag2": "3 S (2 at 2.49 and 1 at 2.76 Å), 1 Se at 2.93 Å and 1 Ag at 3.03 Å [AgS₃Se, with angles of 88 to 175°]", "Ba": "6 S at 3.30 to 3.38 Å and 2 Se at 3.35 and 3.36 Å [BaS₆Se₂ triangular dodecahedron]", "Sn": "3 S (2 at 2.40 and 1 at 2.41 Å) and 1 Se at 2.53 Å [SnS₃Se tetrahedron]", "Se": "1 Sn at 2.53 Å, 2 Ag at 2.56 and 2.93 Å and 2 Ba at 3.35 and 3.36 Å", "S1, S2 and S3": "1 Sn at 2.40 to 2.41 Å, 2 Ag (1 at 2.45 to 2.49 and 1 at 2.76 to 2.88 Å) and 2 Ba at 3.30 to 3.38 Å"}, "shortest_distances_of_other_pairs_Å": {"Ag–Sn": 3.72, "Ag–Ba": 3.87}, "lowest_mixture_of_other_formulas": [{"formula": "BaAg2SnS4", "space_group": "I222", "share_of_atoms": 0.75, "formation_energy_eV_per_atom": -0.932, "structure_is_from": "the Materials Project"}, {"formula": "BaAg2SnSe4", "space_group": "I222", "share_of_atoms": 0.25, "formation_energy_eV_per_atom": -0.864, "structure_is_from": "the Materials Project"}], "energy_above_that_mixture_meV_per_atom": 4}, "notes_on_the_results": {"notes": ["With a gap as narrow as this crystal's, r²SCAN+rVV10 can put the wrong valley lowest, as it does in Ge.", "Through its 1 Se and 3 S, each Ag shares edges with 4 Ba, and corners with 4 Ag (Ag–S/Se–Ag 141 to 148°) and 4 Sn. Through its 2 Se and 6 S, Ba shares edges with 8 Ag and 2 Sn, and corners with 8 Ba and 4 Sn. Through its 1 Se and 3 S, Sn shares edges with 2 Ba, and corners with 8 Ag and 4 Ba.", "The formation energy is relative to fcc Ag, bcc Ba, grey Sn, trigonal Se and orthorhombic S₈.", "No moments survive from a start with parallel spins.", "The band gap is indirect, from the zone-boundary point k = (0.5, 0.5, −0.5) to Γ. The least direct gap lies at the zone-boundary point k = (0.5, 0.5, −0.5). Here k is in the reciprocal axes of the conventional cell."]}, "run_times": {"relaxation_and_ground_state": ["The learned potential PET-MAD, first guess at the structure, which DFT may not use (8 atoms): 16 s on 4 vCPUs (AMD EPYC).", "r²SCAN+rVV10 single point, 2 runs (8 atoms): 9 s (4×4×4 k-mesh, spin-polarised) and 12 s (6×6×6 k-mesh) on 16 vCPUs (AMD EPYC).", "r²SCAN+rVV10 single point (8 atoms, 4×4×4 k-mesh): 13 s on 4 vCPUs (AMD EPYC).", "r²SCAN+rVV10 relaxation (8 atoms, 120 k-points, 7 steps): 21 s on 16 vCPUs (AMD EPYC).", "r²SCAN+rVV10 single point with band energies, 3 runs (8 atoms, 5×5×5 k-mesh): from 8 s (bands at 15 k-points) to 20 s (bands at 373 k-points) on 16 vCPUs (AMD EPYC), summing to 41 s.", "r²SCAN+rVV10+SOC single point with band energies (8 atoms, 4×4×4 k-mesh, bands at 13 k-points): 20 s on 16 vCPUs (AMD EPYC).", "Together these used 29 vCPU-minutes."]}}